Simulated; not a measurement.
{"formula": "InAsSe", "space_group": "Pnma", "property": "electric field gradients and quadrupole couplings", "method": {"name": "r²SCAN+rVV10", "program": "dft", "known_error": "In our tests on 74 crystals, 83 quadrupole couplings of various elements lay typically 10% from the measured ones, and within 25% four times in five, though small ones can be far off."}, "notes": ["The gradients are for atoms at rest. Vzz is the tensor's principal value of largest size. A coupling is the size of eQVzz/h, for the isotope's tabulated quadrupole moment Q (Stone, IAEA, INDC(NDS)-0833, 2021).", "Spin–orbit coupling is left out, which can move the gradients at and beside In. In our tests it moved some heavy elements' by next to nothing, and Bi's in Bi₂Se₃ by over half."], "caution": "Some of these results are doubtful; see the notes after them.", "values": {"sites": {"In": {"Vzz_1e21_V_per_m2": -15.3, "asymmetry": 0.67, "isotope": "115In", "quadrupole_coupling_size_MHz": 286, "highest_NQR_line_MHz": 45.8}, "As": {"Vzz_1e21_V_per_m2": -11.6, "asymmetry": 0.87, "Vzz_axis": "at 73° to its shortest bond (to As)", "isotope": "75As", "quadrupole_coupling_size_MHz": 87.6, "highest_NQR_line_MHz": 49.0}, "Se": {"Vzz_1e21_V_per_m2": -5.85, "asymmetry": 0.07}}}, "structure": {"cell": {"a": 7.493, "b": 3.896, "c": 11}, "sites": [["In", "4c", 0.1605, 0.25, 0.0847], ["As", "4c", 0.0075, 0.25, 0.4242], ["Se", "4c", 0.0492, 0.25, 0.8461]], "relaxed_in": "r²SCAN+rVV10", "starting_structure": "a calculated one from the Alexandria database"}, "ground_state": {"method": "r²SCAN+rVV10", "program": "dft", "energy_above_hull_meV_per_atom": 41, "magnetic_order": "none"}, "notes_on_the_results": {"notes": ["By Löwdin's projections, As's p orbital along the axis of Vzz holds 1.25 electrons, and the two across it 1.01 each on average. These counts move charge from anions to cations, so they compare only between sites with like neighbours, and to about 0.03 electron. In our tests such counts followed large changes of a gradient, but not always those of about 10%.", "Where the asymmetry is near 1, Vzz's sign and axis say little.", "The remaining notes are on the crystal's structure and ground state.", "At its size, the gap in r²SCAN+rVV10 is typically 20 to 40% too narrow, by our tests, and can be under half the real one."]}, "run_times": {"this_property": ["r²SCAN+rVV10 single point with electric field gradients (12 atoms, 120 k-points): 18 s on 4 vCPUs (AMD EPYC).", "r²SCAN+rVV10 single point (12 atoms, 120 k-points): 41 s on 4 vCPUs (AMD EPYC).", "Together these used 3.9 vCPU-minutes."]}}